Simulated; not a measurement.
{"formula": "CoNi2AuN", "space_group": "P4/mmm", "property": "magnetic moments under pressure", "method": {"name": "r²SCAN, from cells of slightly less and more volume with the shape and atoms relaxed, at 0 K", "program": "dft", "known_error": "In our tests of r²SCAN on three strongly magnetic metals, the net moment's fall with pressure was within 12% of the measured one in two of them, but three times too small in YFe₂, and in 29 crystals whose d ln m/d ln V was 1 or more, another meta-GGA found no magnetic order in half, and typically differed by a factor of two in the rest."}, "notes": ["The values leave out spin–orbit coupling.", "The remaining notes are on the crystal's structure and ground state.", "r²SCAN can give a metal moments that are too large, or that the real one lacks, and can choose the wrong order."], "structure": {"cell": {"a": 3.853, "c": 3.751}, "sites": [["Co", "1a", 0, 0, 0], ["Ni", "2e", 0, 0.5, 0.5], ["Au", "1c", 0.5, 0.5, 0], ["N", "1b", 0, 0, 0.5]], "relaxed_in": "r²SCAN", "starting_structure": "a calculated one from the Alexandria database"}, "values": {"log_moment_slope_with_log_volume": 0.71, "hydrostatic_bulk_modulus_GPa": 213}, "ground_state": {"method": "r²SCAN", "program": "dft", "energy_above_hull_meV_per_atom": 10, "magnetic_order": "ferromagnetic"}, "notes_on_the_results": {"notes": ["With 2% less and more volume (steps of 0.02 in ln V), and the shape and atoms relaxed, in the same magnetic order, the pressure changes by +4.48 and −4.05 GPa, which is a bulk modulus of 213 GPa. Each 1% of volume changes a by 0.36% and c by 0.27%.", "The integral of the spin density's size, which is 0.52 μB per atom, changes by −1.31% when squeezed and by +1.53% when stretched, so d ln m/d ln V is 0.71. The net moment changes by −0.025 and +0.032 μB per formula unit."]}, "run_times": {"this_property": ["r²SCAN relaxation in a fixed cell, 5 runs (5 atoms, 1,458 k-points, spin-polarised, 1 step): 10 to 13 s each on 16 vCPUs (AMD EPYC), summing to 54 s."]}}